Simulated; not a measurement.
{"formula": "ZrCu2P2", "space_group": "P-3m1", "property": "phonon-limited electrical resistivity", "method": {"name": "Harmonic phonons and their coupling to the electrons by linear response in r²SCAN, without spin–orbit coupling, and then the Boltzmann equation, whose result our own script scales to the converged plasma energy", "program": "our DFT code", "known_error": "In our tests it gave 0.35 to 1.6 times the measured resistivities of 37 compounds, and typically 0.85 times."}, "notes": ["The mesh of phonons stands for a supercell 11 Å wide. The electrons' smearing of 0.4 eV, with which the phonons were calculated, can hide a weak charge-density wave. For the sums over the Fermi surface, the phonons and their coupling were interpolated onto a much denser mesh.", "The resistivity that is given without an axis is the inverse of the conductivity's mean over directions, the mean free path is a mean too, and the plasma energy a root mean square.", "In our tests on 20 superconductors, λ in r²SCAN was typically 1.5 times the value inferred from experiment."], "caution": "Some of these results are doubtful; see the notes after them.", "structure": {"cell": {"a": 3.799, "c": 6.161}, "sites": [["Zr", "1a", 0, 0, 0], ["Cu", "2d", "1/3", "2/3", 0.3614], ["P", "2d", "1/3", "2/3", 0.748]], "relaxed_in": "r²SCAN", "starting_structure": "a calculated one from the Materials Project"}, "values": {"resistivity_300K_microohm_cm": 22, "resistivity_by_axis_300K_microohm_cm": {"a": 27, "c": 16}, "resistivity_rise_300K_percent_per_K": 0.39, "resistivity_77K_microohm_cm": 2.7, "resistivity_of_8nm_wire_along_best_of_three_axes_300K_microohm_cm": 47, "current_weighted_mean_free_path_300K_nm": 20, "drude_lifetime_300K_fs": 30, "electronic_thermal_conductivity_by_wiedemann_franz_300K_W_per_m_K": 33, "plasma_energy_eV": 2.7, "plasma_energy_by_axis_eV": {"a": 2.5, "c": 3.2}, "root_mean_square_fermi_speed_1e6_m_per_s": 0.63, "states_of_both_spins_at_fermi_level_per_eV_per_atom": 0.11, "electron_phonon_coupling_lambda": 0.13, "transport_electron_phonon_coupling": 0.15, "phonon_energy_below_which_half_of_the_transport_coupling_lies_meV": 18, "phonon_energy_below_which_half_of_the_resistivity_at_77K_lies_meV": 16}, "ground_state": {"method": "r²SCAN", "program": "our DFT code", "energy_above_hull_meV_per_atom": 0, "magnetic_order": "none"}, "repeats": [{"of": "the Boltzmann equation for a metal", "report": ["Resistivity: VASP repeated it on the same r²SCAN crystal, by moving atoms in a supercell of 90 atoms, 11.3 Å wide, and worked out the matrix elements between 600 points of the Fermi surface. From those, our own solver of the Boltzmann equation gives 23.2 μΩ cm. It is 29.2 in the plane of a and b, and 16.4 along c. By Ziman's formula it rises by 0.385% per K, and falls to 2.9 μΩ cm at 77 K. VASP's bands give a plasma energy of 2.72 eV, and so a lifetime of 28.4 fs. Scaled to that resistivity, our DFT code's mean free path would be 19.0 nm. The wire wasn't repeated.", "VASP took the crystal as our DFT code had relaxed it, so that structure is unchecked. The mean free path is our DFT code's own, scaled by the ratio of the two codes' resistivities. VASP's values come from a supercell of 90 atoms, 11.3 Å wide, with phonons that are interpolated plainly. The repeat's resistivity is from our own solver of the Boltzmann equation, on VASP's matrix elements."], "run_times": {"this_calculation": ["Our DFT code, r²SCAN DFPT electron–phonon coupling with its ground state and Boltzmann resistivity (5 atoms, 486 k-points, 18-point q-mesh, 9,216-point fine k- and q-mesh): 6.8 min on 16 vCPUs (AMD EPYC)."]}}], "notes_on_the_results": {"notes": ["In μΩ cm, the resistivity is 1207 times the transport coupling, λ_tr, over the square of the plasma energy in eV, times 0.92 for how fully 300 K excites the phonons, and times 0.99 for the rest: the current favours the states that scatter least, and the bands change within kT of the Fermi level. The rise with temperature and the value at 77 K are by Ziman's formula, which at 77 K lay 10 to 80% above the full Boltzmann equation in our tests.", "The wire is a square one along c, the best of three directions at right angles, whose walls scatter every electron diffusely. Wires in other directions may differ: in our two tests on cubic metals, they gave up to 7% more in NiAl, and about twice as much in ReO₃.", "The mean free path isn't scaled to the converged plasma energy, and its convergence with the mesh for the Fermi surface wasn't checked. With an eighth of the points on the mesh for the Fermi surface, the resistivity comes out 3% lower, and changes by up to 3% along single directions, and the wire's differs by 2%. The full mesh's density of states is within 3% of the converged one. The phonons' own mesh wasn't refined. At q = (0.5, 0, 0) and q = (0.5, 0, 0.5) in the reciprocal axes of the cell that is given, where a distortion would double the primitive cell, the phonons are merely interpolated, so an instability there could be missed."]}, "run_times": {"this_property": ["Our DFT code, r²SCAN single point, 2 runs (5 atoms): 5 s (144 k-points) and 11 s (1,352 k-points) on 4 vCPUs (AMD EPYC).", "Our DFT code, r²SCAN relaxation (5 atoms, 576 k-points, 2 steps): 9 s on 4 vCPUs (AMD EPYC).", "Our DFT code, r²SCAN DFPT electron–phonon coupling with its ground state, Boltzmann resistivity and Eliashberg equations (5 atoms, 486 k-points, 18-point q-mesh, 9,216-point fine k- and q-mesh): 8.2 min on 16 vCPUs (AMD EPYC).", "Together these used 2.2 vCPU-hours."]}}